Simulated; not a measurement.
{"formula": "Mg3P2", "space_group": "Ia-3", "property": "point defect", "of": {"defect": "interstitial P"}, "method": {"name": "DD-RSH-CAM supercell at one k-point, with the atoms held where r²SCAN left them after a search in PBEsol, and corrected for its size", "program": "VASP 6.6.1, with our DFT code for the band gap and the permittivities, and pydefect 0.10.1 for the correction"}, "notes": ["The search stops at a charge of +3, though the defect has more electrons to lose. So a level may be missing where the Fermi level is low.", "The remaining notes are on the crystal's structure and ground state.", "The gap in r²SCAN is typically 20 to 30% too narrow, by our tests."], "caution": "Some of these results are doubtful; see the notes after them.", "structure": {"cell": {"a": 12.011}, "sites": [["Mg", "48e", 0.1038, 0.1362, 0.6299], ["P", "8a", 0, 0, 0], ["P", "24d", 0.2737, 0, 0.25]], "relaxed_in": "r²SCAN", "starting_structure": "a measured one from the Crystallography Open Database"}, "values": {"host_band_gap_eV": 2.57, "stable_charges": [3, 0, -1], "further_charges_may_be_stable": true, "transition_levels": [{"charges": "+3/0", "above_valence_band_eV": 0.94, "below_conduction_band_eV": 1.64}, {"charges": "0/-1", "above_valence_band_eV": 1.67, "below_conduction_band_eV": 0.91}]}, "ground_state": {"method": "r²SCAN", "program": "our DFT code", "energy_above_hull_meV_per_atom": 0, "magnetic_order": "none"}, "notes_on_the_results": {"notes": ["Charges from +3 to −3 were calculated, in a supercell of 80 atoms whose images lie 12.0 Å apart. There, at one mean-value k-point, away from Γ, VASP relaxed 29 defect structures with PBEsol, and then, with r²SCAN, the best at each charge that the defect held. A relaxation stops, often at its first step in the second functional, once it is predicted to gain under 4 meV more in the first or 8 meV in the second, and that gain is counted. One that runs out of steps may have up to 50 meV left. The size correction (after Kumagai and Oba) uses a static permittivity of 11.0.", "VASP then ran DD-RSH-CAM on six of the defect's structures and on the perfect cell, with the atoms held. Those are the states that were stable in r²SCAN or might become so, and the hybrid hasn't tested any other charge. The valence-band top is the perfect cell's highest level, moved by r²SCAN's step from its k-point to the true top, and the gap of 2.6 eV is DD-RSH-CAM's by our DFT code. DD-RSH-CAM's share of exact exchange falls from 100% at short range to 16% at long range, which is the inverse of the crystal's electronic permittivity, and is half way between at 0.4 Å.", "As the Fermi level rises through the gap, the defect's charge goes from +3 to 0, then −1. (+3/0) lies 0.94 eV above the valence-band top and 1.64 eV below the conduction-band bottom. It takes more than one electron at once (negative U), and there the charge +2 lies 0.22 eV higher and +1 lies 0.25 eV higher. (0/−1) lies 1.67 eV above the valence-band top and 0.91 eV below the conduction-band bottom.", "Counting from the valence-band top, the study from r²SCAN's energies, in HSE06's gap of 2.2 eV, has (+3/0) at 0.73 eV; (0/−1) at 1.54 eV. That puts (+3/0) 1.51 eV and (0/−1) 0.70 eV below HSE06's conduction-band bottom.", "At a charge of −1, it has 1 P at 2.23 Å and 3 Mg at 2.44 Å, and one P atom has moved 1.1 Å away from it. At a charge of 0, with one unpaired electron and 72% of the atoms' spin on two P, it has 1 P at 2.15 Å and 3 Mg at 2.47 to 2.58 Å, and one P atom has moved 1.1 Å away from it. At a charge of +3, it has 3 P at 2.23 to 2.28 Å, and one Mg atom has moved 2.6 Å away from it.", "Each charge's spin was chosen at a k-point that splits degenerate levels, and in PBEsol unless another came close there, so a higher one may be the true one. Only its likeliest places were calculated, so a lower one may have been missed. At a charge of +3 it has pushed one Mg so far that it may have taken that atom's site, and left that atom as the interstitial. The two may then cost less apart. Only the nearest neighbours are listed, so longer bonds may be left out."], "on_the_method": {"known_error": "This sort of defect wasn't checked systematically, but donors' levels deeper than 0.1 eV were 0.4 eV from measured ones on average, and anion vacancies' 0.2 eV."}}, "run_times": {"this_property": ["Our DFT code, r²SCAN DFPT permittivity and Born charges with their ground state (40 atoms, 3×3×3 k-mesh, further k-points of its own for the field's response): 58 s on 16 vCPUs (AMD EPYC).", "Our DFT code, RPA@r²SCAN dielectric matrix at one q-point with its ground state (40 atoms, 1 k-point, 3,614 empty bands, 100 eV screening cutoff): 4.2 min on 16 vCPUs (AMD EPYC).", "Our DFT code, DD-RSH-CAM single point (40 atoms, 3×3×3 k-mesh): 1.9 min on 32 vCPUs (AMD EPYC).", "Our DFT code, r²SCAN single point (40 atoms, 3×3×3 k-mesh): 14 s on 4 vCPUs (AMD EPYC).", "Our DFT code, HSE06 single point (40 atoms, 3×3×3 k-mesh): 93 s on 32 vCPUs (AMD EPYC).", "Our DFT code, r²SCAN single point with band energies (40 atoms, 3×3×3 k-mesh, bands at 4 k-points): 8 s on 16 vCPUs (AMD EPYC).", "Our DFT code, r²SCAN DFPT Γ-point phonons, permittivity and Born charges with their ground state (40 atoms, 3×3×3 k-mesh, further k-points of its own for the field's response): 2.4 min on 16 vCPUs (AMD EPYC).", "pydefect, finite-size charge corrections, 42 runs: 2 to 4 s each on 4 vCPUs, summing to 1.9 min.", "Its runs, timed or not, include those on the perfect crystal, and the semilocal search for the defect's structures."]}}